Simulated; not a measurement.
{"formula": "Rh2AuSi", "space_group": "P4/mmm", "property": "relaxed structure and formation energy", "method": {"name": "r²SCAN", "program": "dft", "known_error": "On alloys and other crystals with few anions or none in our tests, it missed measured formation enthalpies by 0.05 eV per atom and volumes by 1.5% on average. Its competing phases and elements may have used any of our builds. Put on one zero, their energies agreed within 0.13 meV per atom in nine of ten, but about one magnetic run in fifty ended in another state."}, "notes": ["A learned potential took the relaxation's first steps, and DFT finished it. No distortion of lower symmetry was looked for, except any that an order of spins or orbitals brings, so the crystal may be unstable against one.", "The values with spin–orbit coupling rest on a further run, with no atom moved. All the others leave it out.", "The hull is built from a list of measured and predicted phases of these elements, in the same method. Most of those were relaxed by a learned potential and then loosely by DFT, which in a few left the potential's cell as it was.", "In our tests the cohesive energies of 22 transition metals missed by 0.4 eV per atom on average, and a compound carries its elements' errors in proportion.", "The states at the Fermi level are averaged over about 0.1 eV.", "The formation energy is relative to fcc Rh, fcc Au and diamond Si.", "Our list of phases has no other structure of this formula, so none was compared."], "structure": {"cell": {"a": 2.858, "c": 6.933}, "sites": [["Rh", "2g", 0, 0, 0.3001], ["Au", "1c", 0.5, 0.5, 0], ["Si", "1d", 0.5, 0.5, 0.5]], "relaxed_in": "r²SCAN", "before_relaxation": {"source": "a calculated one from the Alexandria database", "space_group": "P4/mmm", "cell": {"a": 2.889, "c": 6.975}, "sites": [["Rh", "2g", 0, 0, 0.2997], ["Au", "1c", 0.5, 0.5, 0], ["Si", "1d", 0.5, 0.5, 0.5]]}}, "values": {"formation_energy_eV_per_atom": -0.507, "energy_above_hull_meV_per_atom": 54, "cohesive_energy_eV_per_atom": 5.25, "band_gap_eV": 0.0, "states_at_fermi_level_per_eV_per_atom": 0.5, "unenhanced_sommerfeld_coefficient_mJ_per_K2_per_mol_of_atoms": 1.18, "density_g_per_cm3": 12.63, "volume_Å3_per_atom": 14.16, "magnetic_order": "none", "formation_energy_with_spin_orbit_eV_per_atom": -0.508, "band_gap_with_spin_orbit_eV": 0.0, "states_at_fermi_level_with_spin_orbit_per_eV_per_atom": 0.51, "dimensions_of_bonding": 3, "is_polar": false, "nearest_neighbours_Å": {"Rh–Si": 2.45, "Au–Au": 2.86}, "neighbours": {"Rh": "4 Si at 2.45 Å, 5 Rh (1 at 2.77 and 4 at 2.86 Å) and 4 Au at 2.90 Å", "Au": "4 Au at 2.86 Å and 8 Rh at 2.90 Å [cuboctahedron]", "Si": "8 Rh at 2.45 Å and 4 Si at 2.86 Å"}, "shortest_distances_of_other_pairs_Å": {"Au–Si": 3.47}, "lowest_mixture_of_other_formulas": [{"formula": "Rh2Si", "space_group": "Pnma", "share_of_atoms": 0.75, "formation_energy_eV_per_atom": -0.748, "structure_is_from": "the Materials Project"}, {"formula": "Au", "share_of_atoms": 0.25}], "energy_above_that_mixture_meV_per_atom": 54}, "notes_on_the_results": {"notes": ["No lower state came from starting with parallel or opposed spins."]}, "run_times": {"relaxation_and_ground_state": ["The learned potential PET-MAD, first guess at the structure, which DFT may not use (4 atoms): 12 s on 4 vCPUs (AMD EPYC).", "r²SCAN single point, 10 runs: from 5 s (4 atoms, 576 k-points, light settings) to 17 s (8 atoms, 288 k-points, spin-polarised, light settings) on 4 vCPUs, summing to 86 s.", "r²SCAN relaxation (4 atoms, 648 k-points, 5 steps): 9 s on 4 vCPUs (Intel Xeon).", "r²SCAN relaxation (4 atoms, 3,888 k-points, 5 steps): 12 s on 16 vCPUs (AMD EPYC).", "r²SCAN single point with band energies (4 atoms, 768 k-points, bands at 337 k-points): 9 s on 4 vCPUs (Intel Xeon).", "r²SCAN single point with density of states (4 atoms, 2,744 k-points): 15 s on 4 vCPUs (Intel Xeon).", "r²SCAN+SOC single point with density of states (4 atoms, 2,744 k-points): 14 s on 16 vCPUs (AMD EPYC).", "Together these used 16 vCPU-minutes."]}}